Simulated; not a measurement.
{"formula": "LaVO4", "space_group": "P2_1/c", "property": "an insulator's quasiparticle gap, as photoemission measures it", "method": {"name": "G₀W₀, starting from the crystal as relaxed in r²SCAN", "program": "dft", "settings": {"start": "PBE"}, "as_run": ["G₀W₀ from PBE, by the DFT code, on the structure that r²SCAN relaxed in the DFT code, with the screening's full dependence on frequency and without spin–orbit coupling or phonons. G₀W₀'s gap includes the effect of the self-energy's off-diagonal terms."], "by_quantity": ["band gap, least direct gap: G₀W₀ from PBE"], "in_general": "One step of many-body perturbation theory corrects a starting functional's band edges for screened exchange and correlation. Excitons, phonons and spin–orbit coupling, which usually lower absorption edges, are left out. Started from r²SCAN it averaged 0.1 eV above 24 simple solids' measured gaps, and started from HSE06 0.3, scattering by 0.2. Those tests extrapolated the basis, where this calculation takes the DFT code's correction for it, and their errors needn't hold where compact d or f levels form a band edge. None of these tests had the self-energy's off-diagonal terms. The DFT code calculates the quasiparticle levels. Our own scripts extrapolate them in k-points, apply the DFT code's correction for the incomplete basis and the effect of its off-diagonal terms, interpolate the corrections onto the crystal's denser bands, and for heavy atoms may estimate spin–orbit coupling from its effect in r²SCAN.", "caveats": ["One step of GW depends on its start. From PBE it usually leaves gaps too narrow, most with shallow filled d levels, or where it more than doubles PBE's gap."]}, "caution": "Some of these results are doubtful; see the notes after them.", "structure": {"cell": {"a": 6.724, "b": 7.29, "c": 8.4, "beta": 125.73}, "sites": [["La", "4e", 0.1756, 0.1564, 0.2781], ["V", "4e", 0.3138, 0.6649, 0.1988], ["O", "4e", 0.1116, 0.6562, 0.6141], ["O", "4e", 0.1814, 0.0016, 0.7541], ["O", "4e", 0.3424, 0.6054, 0.0181], ["O", "4e", 0.391, 0.2202, 0.1183]], "relaxed_in": "r²SCAN", "starting_structure": "a measured one from the Crystallography Open Database"}, "values": {"band_gap_by_G₀W₀_from_PBE_in_eV": 5.48, "least_direct_gap_by_G₀W₀_from_PBE_in_eV": 5.57, "excess_of_the_least_direct_gap_over_the_band_gap_by_G₀W₀_from_PBE_in_eV": 0.1}, "notes_on_the_results": {"notes": ["G₀W₀ from PBE, by the DFT code, on the structure that r²SCAN relaxed in the DFT code, with the screening's full dependence on frequency and without spin–orbit coupling or phonons. G₀W₀'s gap includes the effect of the self-energy's off-diagonal terms.", "Band gap by G₀W₀: 5.48 eV, indirect, from the zone-boundary point k = (0.5, 0, 0) to a point near k = (0.33, 0.33, 0.07). The least direct gap is 5.57 eV, at a point near k = (0.33, 0.11, 0.13). Here k is in the reciprocal axes of the conventional cell.", "In PBE, G₀W₀'s two edge states lie 3.58 eV apart. The quasiparticles' weights Z are 0.74 at the top and 0.74 at the bottom.", "Convergence: 20 k-points, with the screening and the empty bands cut off at 100 eV, give an unconverged 5.83 eV between the two states that form the edges once the basis is corrected, but before the bands mix. Extrapolating the mesh, from 8 and 20 points, changes that by −0.01 eV. The DFT code's own correction for the incomplete basis, taken from two further runs on that finer mesh, one without it and one with it and with the program's own choice of bands and screening cutoff, changes it by −0.32 eV. The self-energy's off-diagonal terms, which let the bands mix, are from one more run on that mesh, with more bands, and change the gap by −0.03 eV. An edge lies between the mesh's points, where the correction is interpolated. The numerical error is about ±0.26 eV, mostly from the basis. That error's share from the basis isn't measured for this crystal, but is taken as 40% of the correction, and at least 0.25 eV. That of the mixing is taken as 1% of the gap.", "PBE can mix the empty f levels of La with the d levels, which the off-diagonal terms can undo. The weights Z, the gaps between the same states and any remark on the bands' order are for the states before they mix. The compact d and f levels of La and V converge very slowly with the basis in GW, so where they form a band edge, the gap rests on the DFT code's correction for that basis, and may be off by a few tenths of an eV. But its accuracy isn't established for V, where the error may be larger. Spin–orbit coupling changes r²SCAN's gap by under 0.02 eV.", "The self-energy's off-diagonal terms, which G₀W₀ usually leaves out, are included here. They change its band gap by −0.03 eV, and that figure may be off by an amount that isn't measured for this crystal."], "on_the_method": {"caveats": ["PBE can mix the empty f levels of La with the d levels, which the off-diagonal terms can undo. The weights Z, the gaps between the same states and any remark on the bands' order are for the states before they mix. The compact d and f levels of La and V converge very slowly with the basis in GW, so where they form a band edge, the gap rests on the DFT code's correction for that basis, and may be off by a few tenths of an eV. But its accuracy isn't established for V, where the error may be larger.", "The self-energy's off-diagonal terms, which G₀W₀ usually leaves out, are included here. They change its band gap by −0.03 eV, and that figure may be off by an amount that isn't measured for this crystal.", "An edge lies between the mesh's points, where the correction is interpolated. The numerical error is about ±0.26 eV, mostly from the basis. That error's share from the basis isn't measured for this crystal, but is taken as 40% of the correction, and at least 0.25 eV. That of the mixing is taken as 1% of the gap."], "uncertainty_of_the_calculation": {"band gap": "0.26 eV"}}}, "run_times": {"this_calculation": ["G₀W₀@PBE quasiparticle energies with their ground state (24 atoms, 8 k-points, 855 bands, 100 eV screening cutoff): 13 min on 4 vCPUs (AMD EPYC).", "G₀W₀@PBE quasiparticle energies with their ground state (24 atoms, 20 k-points, 855 bands, 100 eV screening cutoff): 10 min on 16 vCPUs (AMD EPYC).", "G₀W₀@PBE quasiparticle energies without the basis correction, with their ground state (24 atoms, 20 k-points, 855 bands, 100 eV screening cutoff): 2.9 min on 4 vCPUs (Intel Xeon).", "G₀W₀@PBE quasiparticle energies with the basis correction, with their ground state (24 atoms, 20 k-points, 610 bands, 101 eV screening cutoff): 3.6 min on 4 vCPUs (Intel Xeon).", "G₀W₀@PBE quasiparticle energies with the basis correction and off-diagonal terms, with their ground state (24 atoms, 20 k-points, 748 bands, 101 eV screening cutoff): 19 min on 4 vCPUs (Intel Xeon).", "r²SCAN single point with band energies, 2 runs (24 atoms, 36 k-points): 12 s (bands at 7 k-points) and 15 s (bands at 2 k-points) on 4 vCPUs (AMD EPYC).", "r²SCAN+SOC single point with band energies (24 atoms, 36 k-points, with a search for the band edges over many further k-points): 32 s on 16 vCPUs (AMD EPYC).", "Together these used 5.5 vCPU-hours."]}}